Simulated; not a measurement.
{"series": "A molecule breaks one of a surface atom's bonds (the proton's relay: none; the surface: Si(100)-(2×1), with one F on each dimer atom; the site: 1; the bond: to *GeF (a dimer bond); the atom's end groups: F; the atom's bonds to the solid: 3; the atom's replaced neighbours: 3 Ge)", "what_changes": "the etchant", "about": "These values are gathered from the members' own records, and the series may have further members that aren't given here. A pair of members is compared in the methods that have both. The methods disagree on it if two put it in opposite orders, each by more than any stated margin, and it's otherwise too close to tell if one is within that margin. Signs are counted likewise. A percentage is null where the mean size is within the margin. Agreement between methods doesn't show that they're right.", "quantities": [{"quantity": "the reaction energy, in eV", "methods_and_checks": ["Plane-wave PAW DFT on slabs in the DFT code, with no zero-point terms. A learned potential proposed the structures, r²SCAN+rVV10 converged them, and any other method is a single point on those. Where 17 saddles from the same search were set against experiments, mostly for small molecules on silicon and metals, r²SCAN+rVV10's energy from the gas was off by 0.38 eV on average (70% of their mean size), and too low in 16. Against seven measured activation energies of eliminations from silanes, halodisilanes and germanes in the gas, r²SCAN+rVV10 with zero-point terms was off by 0.18 eV on average (8%), and missed our mark on the changes between like reactions (0.28 eV off, or about 100% of their mean size). On those molecules ωB97M-V (7%) and CCSD(T) (5%) met our marks. The highest step of one atom's removal didn't predict the measured activation energies of eight whole etches of Si and SiO₂, and missed our mark. Three of those, all by halogens or their atoms, had a stage for which no path to a stable product was found, and the other five were off by 0.8 eV on average (about 80%). RPBE has no dispersion term, so can put a state that dispersion binds, as it does a large adsorbed molecule, far too high. The methods' agreement is therefore also counted without it."], "members": [{"member": "F₂", "note": "Its own record lists a doubt. A search for the etchant's first reaction there has a record of its own.", "r²SCAN+rVV10": -7.68, "HSE06-D3(BJ)": -7.37, "rev-vdW-DF2": -7.17, "RPBE": -6.45, "ωB97M-V": -7.75}, {"member": "HF", "r²SCAN+rVV10": -1.69, "HSE06-D3(BJ)": -1.4, "rev-vdW-DF2": -1.44, "RPBE": -0.85, "ωB97M-V": -1.74}], "agreement": {"margin": 0.03, "all methods but RPBE": {"on_each_member's_sign": {"agree": 2, "disagree": 0}, "on_each_pair's_order": {"agree": 1, "disagree": 0}}, "all methods": {"on_each_member's_sign": {"agree": 2, "disagree": 0}, "on_each_pair's_order": {"agree": 1, "disagree": 0}}, "HSE06-D3(BJ) against r²SCAN+rVV10": {"on_each_member's_sign": {"agree": 2, "disagree": 0}, "on_each_pair's_order": {"agree": 1, "disagree": 0}, "mean_difference": 0.3, "mean_absolute_difference_as_percent_of_the_mean_size": 6.4, "mean_absolute_difference_in_changes_between_members_as_percent_of_their_mean_size": 0.3}, "rev-vdW-DF2 against r²SCAN+rVV10": {"on_each_member's_sign": {"agree": 2, "disagree": 0}, "on_each_pair's_order": {"agree": 1, "disagree": 0}, "mean_difference": 0.38, "mean_absolute_difference_as_percent_of_the_mean_size": 8.1, "mean_absolute_difference_in_changes_between_members_as_percent_of_their_mean_size": 4.3}, "ωB97M-V against r²SCAN+rVV10": {"on_each_member's_sign": {"agree": 2, "disagree": 0}, "on_each_pair's_order": {"agree": 1, "disagree": 0}, "mean_difference": -0.06, "mean_absolute_difference_as_percent_of_the_mean_size": 1.3, "mean_absolute_difference_in_changes_between_members_as_percent_of_their_mean_size": 0.3}, "RPBE against r²SCAN+rVV10": {"on_each_member's_sign": {"agree": 2, "disagree": 0}, "on_each_pair's_order": {"agree": 1, "disagree": 0}, "mean_difference": 1.03, "mean_absolute_difference_as_percent_of_the_mean_size": 22.1, "mean_absolute_difference_in_changes_between_members_as_percent_of_their_mean_size": 6.5}}}]}